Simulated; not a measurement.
{"fragment": "CoCp2", "formula": "CoC10H10", "covered_by": "I*, 6 in the cell, or 3.8 a nm²", "abbreviations": {"Cp": "cyclopentadienyl, C5H5"}, "face": "CoSi(100)", "about": "Part of a network of reactions for the thermal atomic layer deposition of CoSi on itself. The slab was cut from the crystal at rev-vdW-DF2's lattice (a = 4.419 Å), and is 7.5 Å thick, with its lowest 50% of atoms held and Co and Si outermost. In rev-vdW-DF2 it had the lowest surface energy, by only 1 to 3%, of 29 endings of 6 low-index faces that aren't polar, each in its smallest cell, at chemical potentials midway between those of the film's equilibria with its two neighbouring solids. In rev-vdW-DF2's tests of this slab with Cl, CO and an adatom, a finer k-mesh than the energies' moved an energy of adsorption by up to 0.008 eV (0.5%), a wider cell (where the site was the same) by 0.005 eV (0.3%), and more held layers by 0.01 eV (0.7%), where the percentages are of those energies' mean size. The clean slab has no moment in rev-vdW-DF2, but r²SCAN+rVV10 has a magnetic state that is 20 meV an atom lower, which isn't used.", "method": "Plane-wave PAW DFT in our DFT code. rev-vdW-DF2 made the structures and vibrations, from starts that learned potentials proposed, and r²SCAN+rVV10, optB88-vdW and RPBE are single points on those structures. optB88-vdW is close kin to rev-vdW-DF2, so their agreement shows little. RPBE has no dispersion, so it binds large fragments too weakly, to the slab and to each other. A star marks what is adsorbed. Energies are electronic, with no zero-point energy unless they say so. PET-MAD ran with D3 dispersion. The slab is Co64Si64, with its lowest 64 atoms held, in a cell of 1.56 nm² by 30 Å, with a dipole correction. Its k-mesh is 2×2 shifted for structures and 2×2 shifted for energies, which are extrapolated from a Gaussian smearing of 0.2 eV. Each energy had a search for lower electronic states. rev-vdW-DF2's also tested for a magnet, and the other methods have spin only where it found one. In a bond or a structure the slab's atoms are marked (s) and the layer's (l), and z is from the slab's highest atom under the layer alone. Atoms count as bonded within 1.22 times the sum of their covalent radii plus 0.1 Å, and hollows of different stacking aren't told apart. Wavenumbers are with the slab held still, so by the reduced mass the stretch of a bond to one of its atoms is too low, by up to about half where that atom is much the lighter. The layer is held still too, so the stretch of a heavy atom's bond to one of its light atoms can be several times too low. The layer's copies are spectators, and whatever the equation names is added to them. Every structure has that same count, which stay whole on the slab but are arranged anew, and its energy is taken against the layer alone, as its own search arranged it, which needn't be the lowest way. What is added can squeeze the spectators into the rest of a small cell, which can cost more than on a wide face at this coverage. Only a metal atom that is added, bare or in a complex, may bond to spectators, and not if one of its ligands is their like. Any other bond to one counts as another species, and so as another step. Whether such a layer would form, or last at a process's temperature, isn't tested here.", "the_layer_alone_in_rev-vdW-DF2": {"copies_by_their_bonds": {"I to 1 Co and 1 Si": 6}}, "known_errors": ["Against 9 binding energies of H, O and small molecules on Ru, Rh and Ir, derived from measurements, the mean absolute error was 0.33 eV (29% of the mean size) in rev-vdW-DF2, 0.49 (43%) in r²SCAN+rVV10, 0.33 (29%) in optB88-vdW and 0.29 (25%) in RPBE. In rev-vdW-DF2, all of them were too strong. RPBE's error is mostly that of NH₃ and two alkanes, which it binds too weakly or not at all. In rev-vdW-DF2, 7 differences between them of over 0.2 eV (0.61 on average) were 25% off, and 100% had the right sign. So rev-vdW-DF2 missed our pass mark (0.2 eV and 25%, with differences under 50% off and 85% right in sign). Trends between faces are barely tested. No measured case had a halogen, a precursor or a large ligand, or was on Mo or a compound.", "In all 26 whole reactions that were checked against tabulated enthalpies (of metal halides, carbonyls and RuO₄), all four methods put the way from the gaseous precursor to the film too far uphill, by a mean 1.6 to 1.9 eV a molecule (47% to 57% of the mean size). Their spread doesn't show this error, and how it's shared among the steps is unknown.", "That check is of clean faces. Among spectators only two values were checked, water's binding among O on Ru and CO's barrier to burning among O on Rh (with 0.44 of a layer, against the measured 0.5), and the mean absolute error was 0.18 eV (20% of the mean size) in rev-vdW-DF2, 0.33 (37%) in r²SCAN+rVV10, 0.18 (21%) in optB88-vdW and 0.27 (30%) in RPBE. These are too few for a pass.", "A lower arrangement may exist. A fragment that is no step's reactant has seldom had such a start.", "Of 161 random states and tops on covered faces, a search twice as long from another seed found one lower by over 0.1 eV for 29 (18%), by 1.12 eV at most, and only a higher one for 25. It found one for 1 of the 2 that had none.", "In 14 random cases with no spin in the narrower cells, VASP's r²SCAN+rVV10 gave the saddles' heights over their two ends within 0.008 eV of this program's on average (1.0% of their mean size), and 0.04 eV at worst."], "search": "The learned potential PET-MAD relaxed 56 starts, and then 32 changes to the lowest. The starts brought the free molecule down onto the layer or into a hole in it, or took its poses from the clean face, so a lower form may lie behind a barrier. Another learned potential relaxed the lowest again. DFT relaxed 6 of the proposed structures.", "reaction": "CoCp2(g) → CoCp2*", "its_energy_eV": {"covered": {"rev-vdW-DF2": -2.23, "r²SCAN+rVV10": -2.27, "optB88-vdW": -2.33, "RPBE": -0.5, "range": "1.83 eV, 100% of their mean size (0.10 eV without RPBE)", "signs": "agree"}, "clean": {"rev-vdW-DF2": -1.41, "r²SCAN+rVV10": -1.33, "optB88-vdW": -1.4, "RPBE": -0.28}}, "rise_from_the_clean_face_eV": {"rev-vdW-DF2": -0.83, "r²SCAN+rVV10": -0.94, "optB88-vdW": -0.92, "RPBE": -0.22, "range": "0.72 eV, 99% of their mean size (0.11 eV without RPBE)", "signs": "agree"}, "in_rev-vdW-DF2": {"bonded": "C to 1 Co (×2)", "bonded_on_the_clean_face": "C to 1 Co (×2)", "bonds_to_the_slab_Å": {"C12–Co(s)": [2.21], "C14–Co(s)": [2.32]}, "own_bonds_Å": {"Co1–C2": 2.05, "Co1–C4": 2.04, "C2–C4": 1.43, "Co1–C6": 2.04, "C4–C6": 1.43, "Co1–C8": 2.05, "C6–C8": 1.43, "Co1–C10": 2.05, "C2–C10": 1.44, "C8–C10": 1.43, "Co1–C12": 2.1, "Co1–C14": 2.09, "C12–C14": 1.47, "Co1–C16": 2.02, "C14–C16": 1.45, "Co1–C18": 2.03, "C16–C18": 1.43, "Co1–C20": 2.02, "C12–C20": 1.45, "C18–C20": 1.43}, "bader_charge_e": 0.51, "bader_charges_e": {"Co1": 0.72, "C2": -0.09, "C4": -0.09, "C6": -0.1, "C8": -0.09, "C10": -0.09, "C12": -0.18, "C14": -0.16, "C16": -0.12, "C18": -0.1, "C20": -0.1}, "work_function_eV": {"the_layer_alone": 5.19, "with_it": 4.14}, "wavenumbers_cm-1": "36 41 58 68 75 94 133 193 207 313 347 357 422 434 479 483 555 572 575 776 803 814 821 828 837 839 845 867 873 893 903 912 915 945 990 993 1000 1030 1036 1046 1046 1073 1108 1218 1245 1281 1312 1338 1341 1373 1376 1401 1409 3101 3103 3120 3123 3132 3135 3136 3143 3149 3157", "to_the_nearest_spectators_Å": ["H21–I(l) 3.01", "H13–I(l) 3.10", "H17–I(l) 3.19"], "structure_Å": "Co1 0.00 0.00 4.09; C2 0.47 -1.58 5.29; H3 0.53 -2.61 4.94; C4 -0.70 -0.92 5.77; H5 -1.69 -1.36 5.86; C6 -0.36 0.44 6.04; H7 -1.04 1.22 6.38; C8 1.03 0.62 5.74; H9 1.59 1.55 5.80; C10 1.54 -0.63 5.27; H11 2.55 -0.82 4.90; C12 0.83 0.17 2.17; H13 1.89 -0.06 2.14; C14 -0.26 -0.82 2.18; H15 -0.16 -1.90 2.16; C16 -1.44 -0.15 2.68; H17 -2.42 -0.62 2.82; C18 -1.12 1.22 2.92; H19 -1.81 1.99 3.27; C20 0.28 1.41 2.66; H21 0.83 2.33 2.79; Co(s) 0.42 -0.26 0.03; I(l) 0.79 5.32 2.39; I(l) 4.01 2.19 2.40; I(l) -5.53 -1.11 2.37"}, "notes_on_the_results": {"doubts": ["CoCp2* on the clean face has a moment, but r²SCAN+rVV10 would make the whole slab a magnet. So that method ran without spin, and its energy includes rev-vdW-DF2's change with spin, of -0.00 eV."]}, "run_times": ["a search for a fragment's layers with the learned potential PET-MAD (144 atoms): 2,284 s on 16 vCPUs (AMD EPYC).", "anneals by molecular dynamics, and relaxations with a learned potential, and not DFT (134 atoms): 41 s on one shared H100.", "relaxations with a learned potential, and not DFT, 2 runs (134 to 155 atoms): 2 to 3 s each on one shared H100.", "rev-vdW-DF2 relaxation of a slab in our DFT code, 11 runs (134 to 155 atoms): 81 to 2,461 s each on 16 vCPUs (AMD EPYC, Intel Xeon).", "rev-vdW-DF2 single point on a slab in our DFT code, with a search for lower electronic states, 4 runs (134 to 155 atoms): 81 to 3,172 s each on 16 vCPUs (Intel Xeon).", "a search for a fragment's poses with the learned potential PET-MAD (149 atoms): 1,443 s on 16 vCPUs (AMD EPYC).", "a search for a fragment's poses among spectators with the learned potential PET-MAD (155 atoms): 706 s on 16 vCPUs (AMD EPYC).", "r²SCAN+rVV10 single point on a slab in our DFT code, with a search for lower electronic states, 2 runs (134 to 155 atoms): 544 to 562 s each on 16 vCPUs (Intel Xeon).", "optB88-vdW single point on a slab in our DFT code, with a search for lower electronic states, 2 runs (134 to 155 atoms): 75 to 84 s each on 16 vCPUs (AMD EPYC, Intel Xeon).", "RPBE single point on a slab in our DFT code, with a search for lower electronic states, 2 runs (134 to 155 atoms): 64 to 118 s each on 16 vCPUs (AMD EPYC, Intel Xeon).", "rev-vdW-DF2 force constants of an adsorbate by finite differences in our DFT code, 4 runs (155 atoms): 1,171 to 2,057 s each on 16 vCPUs (AMD EPYC, Intel Xeon)."]}